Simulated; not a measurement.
{"formula": "In6S7", "space_group": "P2_1/m", "property": "relaxed structure and ground state", "method": {"name": "LDA", "program": "dft", "in_general": "The crystal is relaxed with density functional theory in a plane-wave PAW code, using LDA, the local density approximation, with spin. DFT starts from a learned potential's guess (PET-MAD or PET-OMat) where that lies near the starting structure, and from the starting structure too where the guess goes far. A few collinear magnetic orders are tried wherever a moment survives, and the relaxation keeps the starting symmetry unless such an order lowers it. All this is at 0 K, for perfectly ordered crystals, without zero-point energy, spin–orbit coupling, a Hubbard U or long-range dispersion forces.", "caveats": ["Its PAW files were made for PBE, and in tests two programs' LDA formation energies typically differed by 0.01 eV per atom, and by 0.02 in oxides."]}, "structure": {"cell": {"a": 8.954, "b": 3.838, "c": 16.83, "beta": 101.46}, "sites": [["In", "2e", 0.0234, 0.25, 0.1063], ["In", "2e", 0.0548, 0.25, 0.6187], ["In", "2e", 0.3257, 0.25, 0.968], ["In", "2e", 0.4518, 0.25, 0.7717], ["In", "2e", 0.6472, 0.25, 0.454], ["In", "2e", 0.8107, 0.25, 0.693], ["S", "2e", 0.1164, 0.25, 0.841], ["S", "2e", 0.1609, 0.25, 0.4905], ["S", "2e", 0.2558, 0.25, 0.2231], ["S", "2e", 0.5362, 0.25, 0.0926], ["S", "2e", 0.5522, 0.25, 0.5918], ["S", "2e", 0.7634, 0.25, 0.3251], ["S", "2e", 0.8322, 0.25, 0.9694]], "relaxed_in": "LDA", "starting_structure": "a measured one from the Crystallography Open Database", "before_relaxation": {"space_group": "P2_1/m", "cell": {"a": 9.09, "b": 3.887, "c": 17.192, "beta": 101.95}, "sites": [["In", "2e", 0.0213, 0.25, 0.1044], ["In", "2e", 0.0662, 0.25, 0.6214], ["In", "2e", 0.3281, 0.25, 0.9682], ["In", "2e", 0.4704, 0.25, 0.7747], ["In", "2e", 0.6447, 0.25, 0.4535], ["In", "2e", 0.8181, 0.25, 0.6889], ["S", "2e", 0.1174, 0.25, 0.8461], ["S", "2e", 0.1654, 0.25, 0.4947], ["S", "2e", 0.2403, 0.25, 0.2283], ["S", "2e", 0.5359, 0.25, 0.0895], ["S", "2e", 0.5562, 0.25, 0.5906], ["S", "2e", 0.7563, 0.25, 0.3257], ["S", "2e", 0.8311, 0.25, 0.9675]]}}, "values": {"volume_Å3_per_atom": 21.8, "density_g_per_cm3": 5.35, "formation_energy_eV_per_atom": -0.568, "band_gap_eV": 0.08, "least_direct_gap_eV": 0.1, "magnetic_order": "none"}, "measured": ["Measured at an unlisted temperature: a = 9.090 Å, b = 3.887 Å, c = 17.192 Å and β = 101.95° (Hogg and Duffin, Acta Crystallographica 23, 111, 1967; COD 2310405). The relaxed volume is 4.6% smaller. In the measured cell, the relaxed fractional coordinates put every atom within 0.19 Å of its measured place."], "notes_on_the_results": {"notes": ["Relaxed In₆S₇: space group P2_1/m, 26 atoms in the primitive cell, 21.80 Å³ per atom, 5.35 g/cm³", "Neighbours: In1, In3 and In5 have 6 S at 2.53 to 2.76 Å [InS₆ octahedron, angles 83 to 98°]. In2 has 5 S (1 at 2.52, 2 at 2.57 and 2 at 3.06 Å) and 1 In at 2.72 Å [1 more S at 3.67 Å]. In4 has 8 S at 2.97 to 3.43 Å. In6 has 4 S (2 at 2.52, 1 at 2.59 and 1 at 3.31 Å) and 1 In at 2.72 Å [InS₄, all to one side, with angles of 80, 95, 99 and 173°; 2 more S at 3.69 Å]. S1 has 5 In (3 at 2.54 to 2.55 and 2 at 3.31 to 3.43 Å). S2 has 5 In (1 at 2.52, 2 at 2.62 and 2 at 3.06 Å). S3 has 5 In (2 at 2.52, 1 at 2.56 and 2 at 3.23 Å). S4 and S6 have 5 In (3 at 2.53 to 2.60 and 2 at 2.97 Å). S5 has 5 In (4 at 2.59 to 2.63 and 1 at 3.33 Å). S7 has 5 In (1 at 2.58, 2 at 2.72 and 2 at 2.76 Å).", "Formation energy: −0.568 eV per atom, from tetragonal In (space group I4/mmm) and orthorhombic S₈ (space group Fddd).", "Magnetism: no moments survive from a start with parallel spins.", "Band gap (LDA): 0.08 eV, indirect, from a point near k = (0.09, 0, 0.33) to a point near k = (0.04, 0, −0.41). At their nearest, the two edges' k-points lie 0.09 Å⁻¹ apart. The least direct gap is 0.10 eV, at a point near k = (0.05, 0, 0.36). Here k is in the reciprocal axes of the conventional cell."]}, "run_times": {"this_calculation": ["The learned potential PET-MAD, first guess at the structure, which DFT may not use (26 atoms): 12 s on 4 vCPUs (Intel Xeon).", "LDA single point, 3 runs (26 atoms): from 8 s (24 k-points, light settings) to 31 s (16 k-points, spin-polarised) on 4 vCPUs (AMD EPYC), summing to 52 s.", "LDA relaxation, 2 runs (26 atoms): 28 s (80 k-points, 2 steps) and 41 s (36 k-points, 10 steps) on 16 vCPUs.", "LDA single point with band energies, 4 runs (26 atoms, 48 k-points): from 12 s (bands at 18 k-points) to 28 s (bands at 66 k-points) on 16 vCPUs, summing to 78 s.", "Together these used 43 vCPU-minutes."]}}